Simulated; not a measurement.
{"film": "amorphous InGaZnO₄ of low density (5.53 g/cm³)", "defect": "an oxygen vacancy", "method": "Plane-wave PAW DFT in VASP 6.6.1, with the potentials In_d, Ga_d_GW, Zn, O and H, at 450 eV, in a periodic amorphous cell of about 72 metal atoms, made self-consistent at the one k-point (¼, ¼, ¼). Each run begins with a rough one in PBEsol, which in a charged cell gives a BRMIX warning, as it starts from neutral atoms. Every run is a single point at a structure that r²SCAN relaxed in our DFT code, in a cell that a learned potential had quenched. A defect's structure is a minimum from a search about one site. It needn't be the lowest there, nor its charge the stable one. The cell has one defect for about 100 O, and a uniform background cancels any charge. Its O are matched to the perfect film's by the least movement, which also names any vacant site, and a distance from the defect is from the nearest of that site and its H. r²SCAN and LAK are meta-GGAs, and HSE06 is a screened hybrid. A hyperfine coupling, as ESR or ENDOR sees it, is between the cell's one unpaired electron and a nucleus, with the atoms at rest, scalar relativity and no spin–orbit coupling. It has an isotropic (Fermi contact) part and a dipolar one, and its principal values include both. The core's polarisation is included for O, and left out for the metals. The nuclear g-factors are 5.586 for ¹H, −0.758 for ¹⁷O, 1.231 for ¹¹⁵In, 1.344 for ⁶⁹Ga and 0.350 for ⁶⁷Zn, from PySCF's table. An atom's spin is that within its own sphere, so the atoms' spins add up to less than one, and H's small sphere holds only about 37% of a neutral H atom's. The spread is the share of the atoms over which the spin lies, by the participation ratio of their spins' sizes. The pattern's standard deviation is that in field of all the ESR lines together, resolved splittings included, from the couplings of all the cell's In, Ga and H, taken as those isotopes, over all directions, at a g of 2 and in a much greater field. It isn't one line's width, and where one nucleus gives most of it, ESR may see separate lines. In, Ga and Zn count as bonded to O within 2.65, 2.35 and 2.5 Å, and to H within 2.45, 2.2 and 2.25, and H to O within 1.3.", "film's_making": "The film is modelled by 8 cubic, periodic and stoichiometric cells of 168 atoms, with no surface and no hydrogen of their own. A learned potential cooled each from a melt, at 10 K/ps from 1,900 to 700 K, in a swollen box that it then released, which left it less dense, with wider voids. r²SCAN relaxed the cells to zero pressure, though a cube keeps a shear stress of about 1 GPa, and aged them: it put a vacancy (neutral, and +2) or a proton at each O, or a hydride beside each metal atom, relaxed, undid that and relaxed again, and kept any form that was over 0.04 eV lower with no O–O or metal–metal bond. A wider search can still find lower ones. A sputtered or ALD film isn't made so, and its structure may differ.", "known_errors": "Such a form is almost never the stable one, and many sites have none. Of about 2,100, 99% lay over the mean of the two neighbouring charges in HSE06, and a neutral H atom by 1.7 to 3.2 eV. In eight small radicals in r²SCAN, each element's largest principal values were on average within 3% of those of PySCF with all electrons. In another, whose spin lies in a p orbital of O, r²SCAN's isotropic part there was 50% too large, and HSE06's 4%. At a Zn with spin in its d shell, the core's term that is left out can exceed the isotropic coupling. In six defects' cells in r²SCAN, four k-points moved the largest isotropic coupling by at most 3%, though in three the gap closed, so a larger cell, which wasn't tried, might not hold the electron so. LAK's and HSE06's values are at r²SCAN's structure, and would differ at their own. No second code has repeated a film.", "lab_check": "Against the largest principal values at ten nuclei, of interstitial Zn in ZnSe, H in CaF₂, muonium in MgO and the radicals ZnH, GaO and InO, HSE06's median miss was 5%, with eight within 30%, which passes our bars of 15% and three quarters. r²SCAN's was 5%, and LAK's 6%. But the only Ga and In among them, in GaO and InO, were 46 and 68% too small in HSE06, 30 and 44% in r²SCAN, and 10 and 12% in LAK. We found no measured coupling of a vacancy, or in a film.", "series": "Hyperfine couplings: oxygen vacancies in amorphous InGaZnO₄ of low density (5.53 g/cm³)", "cell": {"name": "cell 3, site 129", "atoms_with_no_defect": "In24 Ga24 Zn24 O96", "side_Å": 13.13, "film's_density_g/cm³": 5.53}, "charge": "+1", "metals_about_the_vacant_site_in_the_perfect_film": "Ga2Zn3", "atoms_within_4_Å_of_the_defect_or_described_below,_by_their_numbers_in_this_cell,_xyz_in_Å": "the vacant site: 0.00 0.00 0.00; Ga 46: 1.04 -0.62 -1.02; Zn 58: 1.41 1.76 0.19; O 98: -2.30 -0.43 -0.11; Zn 57: -1.70 1.01 1.31; Ga 43: -1.63 0.35 -1.69; Zn 67: -1.39 -1.79 0.86; O 85: -0.20 -0.56 -2.40; O 115: -0.22 2.30 1.09; O 132: -1.00 -0.49 2.46; O 159: 2.12 0.91 -1.42; O 149: 1.77 -2.14 -0.29; O 112: -1.77 2.16 -1.30; In 21: 0.79 0.38 3.09; O 113: 2.22 1.51 1.94; O 74: -0.47 -3.18 1.60; O 138: 2.18 -1.19 2.71; Zn 63: -1.29 3.57 0.10; O 89: -0.92 -3.28 -1.70; In 8: 1.61 -3.04 1.85; In 12: 3.95 -2.38 -0.58; In 3: -0.45 -2.50 -3.62; In 10: -1.62 -1.17 4.39", "electrons": "one more than O²⁻, OH⁻, H⁻ and H₂ need", "spin's_spread": {"r²SCAN": 0.049, "LAK": 0.046, "HSE06": 0.041}, "atom_with_the_most_spin_in_its_sphere": {"r²SCAN": "Ga 46", "LAK": "Ga 46", "HSE06": "Ga 46"}, "nuclei,_which_are_any_H_and_the_atoms_with_the_most_spin_or_contact_density": [{"nucleus": "⁶⁹Ga of atom 46", "neighbours": "O at 1.84, 1.86 and 1.91 Å; nearest metal Zn at 2.70 Å", "from_the_defect_Å": 1.58, "in_the_perfect_film": "O at 1.84, 1.85, 1.86 and 1.90 Å; nearest metal Zn at 2.76 Å", "moved_from_there_Å": 0.29, "spin_in_s,_p_and_d": {"r²SCAN": "0.083 0.079 0.015", "LAK": "0.087 0.083 0.014", "HSE06": "0.087 0.083 0.017"}, "isotropic_coupling_MHz": {"r²SCAN": 1636, "LAK": 1713, "HSE06": 1698}, "principal_values_MHz": {"r²SCAN": [1575, 1581, 1751], "LAK": [1646, 1652, 1842], "HSE06": [1633, 1640, 1820]}}, {"nucleus": "¹⁷O of atom 159", "neighbours_(and_how_many_O_each_metal_has)": "Ga at 1.91 Å (3 O), Zn at 1.95 Å (3 O), Zn at 2.06 Å (4 O), Zn at 2.14 Å (4 O)", "from_the_defect_Å": 2.7, "in_the_perfect_film": "Ga at 1.90 Å (4 O), Zn at 2.03 Å (4 O), Zn at 2.05 Å (4 O), Zn at 2.08 Å (4 O)", "moved_from_there_Å": 0.08, "spin_in_s,_p_and_d": {"r²SCAN": "0.009 0.065 0.000", "LAK": "0.009 0.068 0.000", "HSE06": "0.010 0.065 0.000"}, "isotropic_coupling_MHz": {"r²SCAN": -88, "LAK": -89, "HSE06": -92}, "principal_values_MHz": {"r²SCAN": [-75, -75, -115], "LAK": [-76, -76, -114], "HSE06": [-78, -78, -119]}}, {"nucleus": "¹⁷O of atom 85", "neighbours_(and_how_many_O_each_metal_has)": "Ga at 1.84 Å (4 O), Ga at 1.86 Å (3 O), In at 2.30 Å (6 O)", "from_the_defect_Å": 2.48, "in_the_perfect_film": "Ga at 1.85 Å (4 O), Ga at 1.91 Å (5 O), In at 2.21 Å (6 O)", "moved_from_there_Å": 0.18, "spin_in_s,_p_and_d": {"r²SCAN": "0.006 0.059 0.000", "LAK": "0.007 0.062 0.000", "HSE06": "0.007 0.059 0.000"}, "isotropic_coupling_MHz": {"r²SCAN": -59.8, "LAK": -61.8, "HSE06": -61.0}, "principal_values_MHz": {"r²SCAN": [-47.3, -47.6, -84.5], "LAK": [-49.7, -50.1, -85.8], "HSE06": [-47.9, -48.6, -86.5]}}, {"nucleus": "⁶⁷Zn of atom 58", "neighbours": "O at 1.93, 1.95 and 1.95 Å; nearest metal Ga at 2.70 Å", "from_the_defect_Å": 2.26, "in_the_perfect_film": "O at 1.97, 1.99, 2.02 and 2.05 Å; nearest metal Ga at 2.76 Å", "moved_from_there_Å": 0.26, "spin_in_s,_p_and_d": {"r²SCAN": "0.001 0.005 0.015", "LAK": "-0.001 0.005 0.015", "HSE06": "0.002 0.006 0.013"}, "isotropic_coupling_MHz": {"r²SCAN": 1.9, "LAK": -5.5, "HSE06": 5.7}, "principal_values_MHz": {"r²SCAN": [1.3, -2.8, 7.2], "LAK": [0.5, -6.5, -10.5], "HSE06": [1.1, 4.8, 11.2]}}, {"nucleus": "¹¹⁵In of atom 3", "neighbours": "O at 2.08, 2.12, 2.15, 2.15, 2.30 and 2.40 Å; nearest metal In at 3.16 Å", "from_the_defect_Å": 4.42, "in_the_perfect_film": "O at 2.08, 2.12, 2.15, 2.17, 2.21 and 2.43 Å; nearest metal In at 3.18 Å", "moved_from_there_Å": 0.04, "spin_in_s,_p_and_d": {"r²SCAN": "0.003 0.002 0.001", "LAK": "0.002 0.002 0.001", "HSE06": "0.003 0.002 0.001"}, "isotropic_coupling_MHz": {"r²SCAN": 81.7, "LAK": 64.7, "HSE06": 72.0}, "principal_values_MHz": {"r²SCAN": [78.8, 79.3, 87.0], "LAK": [61.7, 62.2, 70.4], "HSE06": [69.0, 69.4, 77.6]}}, {"nucleus": "¹¹⁵In of atom 12", "neighbours": "O at 2.11, 2.15, 2.18, 2.21, 2.21 and 2.24 Å; nearest metal Ga at 2.94 Å", "from_the_defect_Å": 4.65, "in_the_perfect_film": "O at 2.12, 2.15, 2.16, 2.17, 2.21 and 2.24 Å; nearest metal Ga at 2.94 Å", "moved_from_there_Å": 0.03, "spin_in_s,_p_and_d": {"r²SCAN": "0.003 0.001 0.001", "LAK": "0.003 0.001 0.001", "HSE06": "0.003 0.001 0.001"}, "isotropic_coupling_MHz": {"r²SCAN": 96.2, "LAK": 75.3, "HSE06": 82.6}, "principal_values_MHz": {"r²SCAN": [94.2, 94.6, 99.9], "LAK": [73.1, 73.5, 79.1], "HSE06": [80.4, 80.8, 86.5]}}, {"nucleus": "¹¹⁵In of atom 10", "neighbours": "O at 2.00, 2.08, 2.14, 2.15 and 2.65 Å; nearest metal In at 3.11 Å", "from_the_defect_Å": 4.82, "in_the_perfect_film": "O at 2.00, 2.08, 2.10, 2.15 and 2.61 Å; nearest metal In at 3.11 Å", "moved_from_there_Å": 0.08, "spin_in_s,_p_and_d": {"r²SCAN": "0.002 0.001 0.000", "LAK": "0.002 0.001 0.000", "HSE06": "0.002 0.001 0.000"}, "isotropic_coupling_MHz": {"r²SCAN": 68.1, "LAK": 51.6, "HSE06": 53.2}, "principal_values_MHz": {"r²SCAN": [67.1, 67.3, 70.0], "LAK": [50.5, 50.6, 53.6], "HSE06": [52.2, 52.3, 55.2]}}], "ESR_pattern's_standard_deviation_mT": {"whole": {"r²SCAN": 68.0, "LAK": 70.0, "HSE06": 69.5}, "without_the_nucleus_that_adds_most": {"r²SCAN": 18.7, "LAK": 14.0, "HSE06": 15.1}}, "run_times": ["r²SCAN single point with spin, and hyperfine couplings, in VASP (167 atoms): 2,768 s on 16 vCPUs (AMD EPYC).", "LAK single point with spin, and hyperfine couplings, in VASP (167 atoms): 2,840 s on 16 vCPUs (AMD EPYC).", "HSE06 single point with spin, and hyperfine couplings, in VASP (167 atoms): 3,467 s on 32 vCPUs (Intel Xeon)."]}